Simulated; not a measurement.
{"formula": "MgMnCo2C", "space_group": "P4/mmm", "property": "orbital make-up of the electronic states", "method": {"name": "r²SCAN, with Löwdin's projections of the states", "program": "our DFT code", "known_error": "In our tests on 61 crystals, our DFT code and VASP agreed within 0.05 eV on a centre and 1 point on a share nine times in ten, but another choice of orbitals often changes a share by 10 to 60% of itself, and typically moves a centre by 0.1 eV, or by 0.3 for an early metal's d and 0.7 for a metal's p."}, "notes": ["Our DFT code projects the states on free atoms' orbitals, made orthogonal by Löwdin's method, and our own script averages over energy, so counts and shares are approximate.", "A shell's centre is the mean energy of the middle 80% of its filled states, over all its element's atoms, and its marks are the means around their 10% and 90% points. Its count includes its share of the bonds, so a formally empty shell has one too.", "Energies are from the Fermi level, and states are counted down to −12 eV, or −17 for C 2p. A shell may have gaps between its marks, so its centre is a mean and needn't be a level. Weight in a distant band can pull a mark far out, and the centre too.", "Densities of states are of both spins, and are converged to about 5%, except beside narrow peaks and in dips. Those at the Fermi level are averaged over about 0.1 eV, so beside a steep edge they take in its tail.", "The rest of the states lies in shells that aren't named, such as most elements' outer s, or in no orbital, as between the atoms. Most metals' empty p shells aren't projected on, so their neighbours' counts and shares take in part of that weight.", "The remaining notes are on the crystal's structure and ground state.", "r²SCAN puts the magnetic metals Cr, Fe and Co too low in energy beside many of their compounds, so one that has been made can seem unstable, most of all where that element is among its competing phases.", "r²SCAN can give a metal moments that are too large, or that the real one lacks, and can choose the wrong order."], "caution": "The crystal's structure or ground state is in some doubt; see the notes after the results.", "values": {"filled_shells": {"Mn 3d": {"electrons_per_atom": 5.7, "centre_eV": -2.85, "lower_mark_eV": -5.1, "upper_mark_eV": -0.9}, "Co 3d": {"electrons_per_atom": 7.8, "centre_eV": -2.46, "lower_mark_eV": -4.7, "upper_mark_eV": -0.9}, "C 2p": {"electrons_per_atom": 3.7, "centre_eV": -5.3, "lower_mark_eV": -7.0, "upper_mark_eV": -2.2}}, "states_at_the_fermi_level_per_eV_per_atom": 0.4, "mean_states_per_eV_per_atom_in_ranges_from_the_fermi_level": {"−1.5 to 0 eV": 0.76, "−0.3 to 0 eV": 0.42, "0 to 0.3 eV": 0.52, "0 to 1.5 eV": 0.66}, "shares_at_the_fermi_level_percent": {"Co 3d": 50, "Mn 3d": 26, "C 2p": 7, "the rest": 17}, "states_at_the_fermi_level_per_eV_per_atom_of_its_element": {"Mn 3d": 0.53, "Co 3d": 0.5, "C 2p": 0.13}}, "structure": {"cell": {"a": 3.861, "c": 3.918}, "sites": [["Mg", "1a", 0, 0, 0], ["Mn", "1c", 0.5, 0.5, 0], ["Co", "2e", 0, 0.5, 0.5], ["C", "1d", 0.5, 0.5, 0.5]], "relaxed_in": "r²SCAN", "starting_structure": "a calculated one from the Alexandria database"}, "ground_state": {"method": "r²SCAN", "program": "our DFT code", "energy_above_hull_meV_per_atom": 115, "magnetic_order": "antiferromagnetic"}, "notes_on_the_results": {"notes": ["Within 1.5 eV of the Fermi level the density of states, per eV and atom and averaged over about 0.1 eV, is highest (1.35) at −1.30 eV. Within 1.5 eV of the Fermi level it is lowest (0.34) at −0.45 eV.", "The remaining notes are on the crystal's structure and ground state.", "In its magnetic order, a distortion strains the crystal by up to 1.6%, which is averaged out in the structure that is given."]}, "run_times": {"this_property": ["Our DFT code, r²SCAN single point with density of states (10 atoms, 8×8×8 k-mesh, 15×15×15 k-mesh for the density of states, spin-polarised): 1.8 min on 16 vCPUs (Intel Xeon)."]}}